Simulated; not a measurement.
{"formula": "Tl2HgReCl8", "space_group": "P-1", "property": "electric field gradients and quadrupole couplings", "method": {"name": "r²SCAN+rVV10", "program": "dft", "known_error": "These runs use the DFT code's usual PAW data, as the ground state did."}, "notes": ["The gradients are for atoms at rest. Vzz is the tensor's principal value of largest size. A coupling is the size of eQVzz/h, for the isotope's tabulated quadrupole moment Q (Stone, IAEA, INDC(NDS)-0833, 2021). A site's number counts its element's sites in the structure's order.", "Spin–orbit coupling is left out, which can move the gradients at and beside Tl, Hg and Re. In our tests it moved some heavy elements' by next to nothing, and Bi's in Bi₂Se₃ by over half.", "We haven't compared a gradient at Tl and Hg with measurement, so the known error doesn't cover it.", "The gradients are those of the magnetic state, whose order, uneven filling of the orbitals or slight distortion can give a site a gradient or an asymmetry that the structure's symmetry forbids. Where it makes a site's atoms differ, the largest is given. An NQR line leaves out the hyperfine field of that order, which would split it.", "The remaining notes are on the crystal's structure and ground state.", "Without a U, the gap in r²SCAN+rVV10 of a compound with moments on an open d shell can be several times too narrow.", "With spin–orbit coupling a gap in r²SCAN+rVV10 is usually too narrow, so it needn't be nearer the real one than the gap without.", "The magnetic orders were compared without spin–orbit coupling, which is strong on Re, and can change which is lowest.", "r²SCAN+rVV10 can choose the wrong magnetic order, or give one to a crystal that really has none."], "caution": "Some of these results are doubtful; see the notes after them.", "structure": {"cell": {"a": 6.607, "b": 6.848, "c": 8.934, "alpha": 74.37, "beta": 71.22, "gamma": 64.26}, "sites": [["Tl", "2i", 0.3782, 0.3944, 0.3137], ["Hg", "1a", 0, 0, 0], ["Re", "1b", 0, 0, 0.5], ["Cl", "2i", 0.148, 0.6285, 0.6147], ["Cl", "2i", 0.1849, 0.6284, 0.9999], ["Cl", "2i", 0.2089, 0.0831, 0.6279], ["Cl", "2i", 0.3105, 0.9326, 0.2697]], "relaxed_in": "r²SCAN+rVV10", "starting_structure": "a calculated one from the Alexandria database"}, "values": {"sites": {"Tl": {"Vzz_1e21_V_per_m2": -3.64, "asymmetry": 0.81}, "Hg": {"Vzz_1e21_V_per_m2": -59.5, "asymmetry": 0.25, "Vzz_axis": "towards a neighbouring Cl", "isotope": "201Hg", "quadrupole_coupling_size_MHz": 557, "highest_NQR_line_MHz": 281}, "Re": {"Vzz_1e21_V_per_m2": 2.2, "asymmetry": 0.95, "isotope": "187Re", "quadrupole_coupling_size_MHz": 103, "highest_NQR_line_MHz": 27.6}, "Cl1": {"Vzz_1e21_V_per_m2": 13.2, "asymmetry": 0.15, "isotope": "35Cl", "quadrupole_coupling_size_MHz": 26.0, "highest_NQR_line_MHz": 13.1}, "Cl2": {"Vzz_1e21_V_per_m2": 23.9, "asymmetry": 0.05, "isotope": "35Cl", "quadrupole_coupling_size_MHz": 47.2, "highest_NQR_line_MHz": 23.6}, "Cl3": {"Vzz_1e21_V_per_m2": 13.1, "asymmetry": 0.2, "isotope": "35Cl", "quadrupole_coupling_size_MHz": 26.0, "highest_NQR_line_MHz": 13.1}, "Cl4": {"Vzz_1e21_V_per_m2": 14.2, "asymmetry": 0.13, "isotope": "35Cl", "quadrupole_coupling_size_MHz": 28.1, "highest_NQR_line_MHz": 14.1}}}, "ground_state": {"method": "r²SCAN+rVV10", "program": "dft", "energy_above_hull_meV_per_atom": 41, "magnetic_order": "antiferromagnetic"}, "notes_on_the_results": {"notes": ["Where the asymmetry is near 1, Vzz's sign and axis say little."]}, "run_times": {"this_property": ["r²SCAN+rVV10 single point with electric field gradients (24 atoms, 72 k-points, spin-polarised): 1.9 min on 16 vCPUs (Intel Xeon)."]}}